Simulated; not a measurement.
{"formula": "Co7O2(AsO6)(AsO4)", "space_group": "Imma", "property": "relaxed structure and formation energy", "method": {"name": "r²SCAN+U (U = 2.3 eV on Co)", "program": "dft", "known_error": "On oxides and halides with a U in our tests, it missed measured formation enthalpies by 0.03 eV per atom and volumes by 1% on average. Its competing phases and elements may have used one too. Put on one zero, their energies agreed within 0.13 meV per atom in nine of ten, but about one magnetic run in fifty ended in another state."}, "notes": ["A learned potential took the relaxation's first steps, and DFT finished it. No distortion of lower symmetry was looked for, except any that an order of spins or orbitals brings, so the crystal may be unstable against one.", "The hull is built from a list of measured and predicted phases of these elements, in the same method. Most of those were relaxed by a learned potential and then loosely by DFT, which in a few left the potential's cell as it was.", "The energies of the metals with a U, and of O₂, F₂ and Cl₂, each have a shift that is fitted to measured formation enthalpies.", "A label such as Co1 counts that element's sites, in the structure's order.", "The formation energy is relative to Co's fitted energy, black As (not its usual form) and O₂'s fitted energy.", "Our list of phases has no other structure of this formula, so none was compared.", "In our tests on oxides, the gap in r²SCAN with a U missed measured ones by 0.5 eV on average, and was about as often too wide as too narrow.", "r²SCAN+U can choose the wrong magnetic order, or give one to a crystal that really has none."], "caution": "Some of these results are doubtful; see the notes after them.", "structure": {"cell": {"a": 5.841, "b": 18.123, "c": 8.5}, "sites": [["Co", "4c", 0.25, 0.25, 0.25], ["Co", "8g", 0.25, 0.0888, 0.25], ["Co", "8h", 0, 0.0718, 0.6284], ["Co", "8h", 0, 0.1643, 0.9784], ["As", "4a", 0, 0, 0], ["As", "4e", 0, 0.25, 0.621], ["O", "8h", 0, 0.0084, 0.2167], ["O", "8h", 0, 0.1692, 0.2189], ["O", "8h", 0, 0.1726, 0.7331], ["O", "8i", 0.2412, 0.25, 0.5085], ["O", "16j", 0.2182, 0.074, 0.9958]], "relaxed_in": "r²SCAN+U (U = 2.3 eV on Co)", "before_relaxation": {"source": "a calculated one from the Materials Project", "space_group": "Imma", "cell": {"a": 5.921, "b": 18.306, "c": 8.564}, "sites": [["Co", "4c", 0.25, 0.25, 0.25], ["Co", "8g", 0.25, 0.0881, 0.25], ["Co", "8h", 0, 0.0718, 0.6291], ["Co", "8h", 0, 0.1639, 0.9803], ["As", "4a", 0, 0, 0], ["As", "4e", 0, 0.25, 0.6224], ["O", "8h", 0, 0.0092, 0.219], ["O", "8h", 0, 0.1691, 0.2224], ["O", "8h", 0, 0.1712, 0.7353], ["O", "8i", 0.2422, 0.25, 0.5087], ["O", "16j", 0.2198, 0.0741, 0.996]]}}, "values": {"formation_energy_eV_per_atom": -1.394, "energy_above_hull_meV_per_atom": 0, "band_gap_eV": 2.03, "gap_is_direct": true, "least_direct_gap_eV": 2.03, "density_g_per_cm3": 5.57, "volume_Å3_per_atom": 10.71, "magnetic_order": "antiferromagnetic", "kind_of_order_is_decided_in_this_method": true, "net_moment_μB_per_formula_unit": 0.0, "dimensions_of_bonding": 3, "is_polar": false, "nearest_neighbours_Å": {"As–O": 1.7, "Co–O": 1.96}, "neighbours": {"Co1, Co2 and Co4": "6 O at 2.05 to 2.20 Å [CoO₆ octahedron, angles 74 to 106°]", "Co3": "4 O (3 at 1.96 and 1 at 2.03 Å) [CoO₄ tetrahedron, angles 103 to 115°]", "As1": "6 O at 1.85 Å [AsO₆ octahedron]", "As2": "4 O at 1.70 Å [AsO₄ tetrahedron]", "O1, O4 and O5": "1 As at 1.70 to 1.85 Å and 3 Co at 1.96 to 2.20 Å", "O2": "5 Co (1 at 2.05, 2 at 2.08 and 2 at 2.09 Å)", "O3": "1 As at 1.70 Å and 2 Co at 2.03 and 2.09 Å"}, "shortest_distances_of_other_pairs_Å": {"Co–Co": 2.92}, "lowest_mixture_of_other_formulas": [{"formula": "Co3(AsO4)2", "space_group": "P2_1/c", "share_of_atoms": 0.619, "formation_energy_eV_per_atom": -1.437, "structure_is_from": "the Materials Project"}, {"formula": "CoO", "space_group": "P6_3mc", "share_of_atoms": 0.381, "formation_energy_eV_per_atom": -1.233, "structure_is_from": "the Materials Project"}], "energy_above_that_mixture_meV_per_atom": -34}, "notes_on_the_results": {"notes": ["Through its 4 to 6 O, each Co shares edges with 0 to 8 Co and 0 to 2 As, and corners with 3 to 7 Co (Co–O–Co 112 to 165°) and 0 to 4 As. Through its 6 O, As1 shares edges with 6 Co, and corners with 6 Co. Through its 4 O, As2 shares corners with 10 Co.", "The CoO in the mixture lies 4 meV per atom below its usual form, which is in space group Fm-3m (COD 1533087).", "The relaxed crystal is itself among the listed phases, one from the Materials Project, and the Materials Project or the COD lists a sample in its space group.", "Occupations of the d shells' natural orbitals, out of 1 for each spin, with U = 2.3 eV on Co: Co1, majority 1.00 × 3, 0.99 × 2 and minority 1.00, 0.99, 0.16, 0.09, 0.05; Co2, majority 1.00 × 3, 0.99 × 2 and minority 0.99 × 2, 0.15, 0.10, 0.04; Co3, majority 1.00 × 2, 0.99 × 3 and minority 0.99 × 2, 0.11, 0.10, 0.08; Co4, majority 1.00 × 3, 0.99 × 2 and minority 0.99 × 2, 0.13, 0.11, 0.04.", "The electrons with a U may settle in several states, and this is the lowest that a search found in this cell.", "The band gap is direct, at Γ."]}, "run_times": {"relaxation_and_ground_state": ["The learned potential PET-OMat, first guess at the structure, which DFT may not use (42 atoms): 12 s on 4 vCPUs (Intel Xeon).", "r²SCAN+U single point, 6 runs (42 atoms): from 33 s (24 k-points, light settings) to 2.1 min (15 k-points, spin-polarised, light settings) on 4 vCPUs, summing to 6.3 min.", "r²SCAN+U single point, 76 runs (spin-polarised): from 13 s (42 atoms, 24 k-points, light settings) to 5.0 min (42 atoms, 112 k-points) on 16 vCPUs, summing to 70 min.", "r²SCAN+U single point (42 atoms, 96 k-points, spin-polarised): 4 s on one H100 GPU.", "r²SCAN+U search for the lowest filling of the orbitals (42 atoms, 9 k-points, spin-polarised, light settings): 91 s on one H100 GPU.", "r²SCAN+U search for the lowest filling of the orbitals (42 atoms, 9 k-points, spin-polarised, light settings): 42 s on 16 vCPUs (AMD EPYC).", "r²SCAN+U relaxation, 4 runs (42 atoms, spin-polarised): from 24 s (24 k-points, 5 steps) to 3.9 min (96 k-points, 7 steps) on 16 vCPUs (AMD EPYC), summing to 7.3 min.", "r²SCAN+U single point with band energies (42 atoms, 96 k-points, bands at 80 k-points, spin-polarised): 3.6 min on 16 vCPUs (AMD EPYC).", "r²SCAN+U single point with band energies (42 atoms, 96 k-points, bands at 5 k-points, spin-polarised): 5.6 min on 4 vCPUs (Intel Xeon 6975P-C).", "Together these used 23 vCPU-hours and 96 s of an H100."]}}